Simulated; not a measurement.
{"material": "anatase TiO₂, as a (101) film at −3% biaxial strain", "wanted": "its permittivity, soft modes and gap, as a capacitor's dielectric", "series": ["anatase TiO₂, as a (hkl) film at −3% biaxial strain: the film's plane changes", "anatase TiO₂, as a (101) film under biaxial strain: the strain changes"], "method": "Plane-wave PAW DFT in VASP 6.6.1 (a patched build, r10), at 0 K and without spin, in a neutral periodic cell, Ti₈O₁₆. It has a cutoff of 600 eV, mostly the GW potentials, a correction for Pulay stress, and 8 k-points, moved a quarter of a step off Γ. The learned potential PET-MAD searched for distortions from 33 shaken starts, and PBEsol relaxed its lowest minimum. Each functional relaxed the atoms and the lattice itself, and went on downhill wherever a vibration at Γ was unstable, alone or with a strain, whose stiffness was taken from the learned potential. So only distortions with this cell's period were tried. The film is a bulk cell with no surfaces, which can stretch and shear out of its plane. Its strain is counted from the stress-free cell's lattice in the same functional, made tetragonal at its own volume, and is positive in tension. Force constants are by central differences: along all 69 directions in PBEsol, and along the soft and polar ones (15 in r²SCAN+rVV10 and 15 in the LDA) in the others, with PBEsol's between the rest. Optical permittivities and Born charges are by perturbation theory, which VASP doesn't have for meta-GGAs. So each permittivity that is labelled r²SCAN+rVV10 has that functional's structure and forces, but PBEsol's optical part and Born charges on that structure. For fields of 1 MV/cm, the atoms are relaxed at fixed strain under the field's forces on their zero-field Born charges, with the symmetry that the field leaves. Gaps are on a finer mesh through Γ. A hybrid's is for the r²SCAN+rVV10 structure, as PBEsol's gap there plus the hybrid's change from it on a coarse mesh. The dielectric-dependent hybrid is PBE0 with its share of exact exchange set to 1 over PBEsol's mean optical permittivity there. G₀W₀'s gap is likewise PBEsol's plus its change, from PBEsol's orbitals in the primitive cell, with full-frequency screening and the basis extrapolated from cutoffs of 250 and 400 eV.", "definitions": "Permittivities are relative and at fixed strain, for one domain with classical ions at 0 K, and have no part from moving walls, hopping defects or carriers. a, b and c are the conventional axes of the ideal anatase structure, as this cell deforms them. Where it shears them, values along a, b and c are along the three perpendicular directions that lie nearest to them. A mean is a third of the trace. A numerical range is for every force constant being 0.1 eV/Å² stiffer or softer, and a permittivity is given as over a value where a direction that carries a dipole is too flat to resolve. The permittivity between two fields is the change in electric displacement over the change in field, each applied to the relaxed cell. An axis's soft mode is the lowest transverse vibration that gives at least a tenth of the ions' permittivity along it, or else the one that gives most. Where several give about a tenth, a slight change in the forces can change which that is. Even with no strain, a film's plane can split equal vibrations, and so their share. A negative frequency is an imaginary one. A polar distortion is one that allows a polarisation which the ions on their ideal sites wouldn't, and may be only a dopant's off-centring. Shifts are from the nearest ideal sites, less the anions' mean shift. Their polarisation has no part from the electrons, and includes that of the atoms that move around a dopant or vacancy, which isn't ferroelectricity. Space groups hold within 0.012 Å, and coordinations are Hoppe's effective ones. A cell's framework is the bonds of the cations on Ti's sites, up to 1.3 times each one's mean length. The cell counts as its phase while it keeps most of the ideal framework's bonds, gains few others, and keeps roughly its shape, so it may be tilted, distorted, or rebuilt around a dopant.", "known_errors": ["Against measurements, where the first method is judged by marks that were set beforehand. In these checks alone, a cell with any polar distortion counts as having a 1/ε of 0, since none of the measured crystals is ferroelectric.", "1/ε of rutile, anatase, SnO₂ and GeO₂ at room temperature, in r²SCAN+rVV10, PBEsol and the LDA: 7 values are off by a mean 27%, 31% and 21%, or with signs −23%, −31% and −19% (mark 20%). That misses.", "1/ε of rutile, titanates and BaZrO₃ under 50 K, in r²SCAN+rVV10, PBEsol and the LDA: 6 values are off by a mean 32%, 49% and 31%, or with signs −27%, −49% and −2.7% (mark 20%). That misses.", "1/ε between undoped oxides or their axes, in r²SCAN+rVV10, PBEsol and the LDA: 20 changes are off by 23%, 24% and 26% of their mean size (mark 50%); the sign is right in 20, 20 and 20 of 20 (mark 80%). That passes. Scored again afterwards, with each polar cell's own permittivity: 20 changes are off by 24%, 26% and 26% of their mean size; the sign is right in 20, 19 and 20 of 20.", "Anatase's soft mode under strain, with no measurement on strained rutile, in r²SCAN+rVV10, PBEsol and the LDA: 3 changes are off by 113%, 121% and 62% of their mean size (mark 50%); the sign is right in 3, 3 and 3 of 3 (mark 100%). That misses.", "SrTiO₃'s permittivity between ±1 MV/cm at room temperature, from a fit that is probably extrapolated, and which of two directions in rutile a field lowers more, in r²SCAN+rVV10, PBEsol and the LDA: 1 value is off by 39%, 54% and 17%, or with signs 39%, 54% and 17% (mark 30%); the sign is right in 1, 1 and 1 of 1 (mark 100%). That misses.", "Undoped oxides' soft modes at room temperature, in r²SCAN+rVV10, PBEsol and the LDA: 11 values are off by a mean 17%, 27% and 15%, or with signs −14%, −27% and −9% (mark 15%). That misses.", "Lattice constants from rutile to RuO₂, IrO₂ and SnO₂, in r²SCAN+rVV10, PBEsol and the LDA: 6 changes are off by 10%, 17% and 16% of their mean size (mark 20%); the sign is right in 6, 6 and 6 of 6 (mark 100%). That passes.", "Undoped oxides' lattice constants at room temperature, in r²SCAN+rVV10, PBEsol and the LDA: 12 values are off by a mean 0.2%, 0.3% and 1.2%, or with signs −0.2%, −0.3% and −1.2% (mark 0.5%). That passes.", "Undoped oxides' optical permittivity, which for the first method is PBEsol's on its structure, in r²SCAN+rVV10, PBEsol and the LDA: 7 values are off by a mean 15%, 16% and 15%, or with signs 15%, 16% and 15% (mark 10%). That misses.", "Undoped oxides' gaps, mostly optical ones, in HSE06, the dielectric-dependent hybrid, r²SCAN+rVV10, PBEsol and the LDA: 18 values are off by a mean 8%, 6%, 29%, 42% and 40%, or with signs −2.6%, 3.0%, −29%, −42% and −40% (mark 10%); 11 changes are off by 38%, 20%, 38%, 48% and 43% of their mean size (mark 50%); the sign is right in 10, 11, 10, 9 and 10 of 11 (mark 80%). That passes.", "A ferroelectric cell's permittivity is that of one frozen domain. So a dopant or strain that makes it more polar can lower it here, and yet raise it at room temperature, by bringing the Curie point nearer. No such permittivity has a check against measurements.", "A finer k-mesh moved a soft mode's force constant by up to 0.1 eV/Å² in rutile, anatase and SrTiO₃, which is about 3% of a permittivity of 100, and 30% of one of 1,000. Equivalent axes can differ by as much. Four cases were repeated whole on finer meshes, which moved their gaps by under 1%.", "In the first 63 repeats in Quantum ESPRESSO, with other potentials, PBEsol's 1/ε differed by a median 3%. Soft crystals differed more: KTaO₃'s permittivity was about 330 here and 2,500 there, and BaO's 109 and 75.", "The learned potential slightly favours polar forms. Of the first 135 cells that were searched again from another seed, two ended lower, by 1 and 4 meV per formula unit. "], "static_permittivity_normal_to_the_film": {"r²SCAN+rVV10": 63.5, "PBEsol": 67.4, "LDA": 55.2}, "static_permittivity_along_a_b_c": {"r²SCAN+rVV10": [61.6, 36.7, 24.8], "PBEsol": [65.7, 38.4, 25.8], "LDA": [53.6, 34.5, 24.0]}, "mean_static_permittivity": {"r²SCAN+rVV10": 41.1, "PBEsol": 43.3, "LDA": 37.4}, "principal_static_permittivities": {"r²SCAN+rVV10": [22.4, 36.7, 64.1], "PBEsol": [23.4, 38.4, 68.1], "LDA": [22.0, 34.5, 55.6]}, "optical_permittivity_along_a_b_c": {"PBEsol on the r²SCAN+rVV10 structure": [6.49, 7.09, 6.14], "PBEsol": [6.46, 7.07, 6.14], "LDA": [6.51, 7.09, 6.16]}, "normal to the film": {"static_permittivity's_numerical_range": {"r²SCAN+rVV10": [62.5, 64.6], "PBEsol": [66.2, 68.7], "LDA": [54.4, 56.0]}, "permittivity_between_fields_of_±1_MV_per_cm": {"r²SCAN+rVV10": 63.2, "PBEsol": 66.7, "LDA": 55.0}, "polarisation_gained_in_each_field_uC_per_cm2": {"r²SCAN+rVV10": [5.51, 5.51], "PBEsol": [5.82, 5.82], "LDA": [4.78, 4.78]}, "energy_stored_in_each_field_J_per_cm3": {"r²SCAN+rVV10": [2.76, 2.76], "PBEsol": [2.87, 2.87], "LDA": [2.38, 2.38]}}, "soft_mode_along_a_b_c_per_cm": {"r²SCAN+rVV10": [209, 295, 363], "PBEsol": [201, 282, 353], "LDA": [220, 287, 374]}, "its_share_of_the_ions'_permittivity": {"r²SCAN+rVV10": [0.85, 0.58, 0.9], "PBEsol": [0.85, 0.57, 0.9], "LDA": [0.8, 0.52, 0.91]}, "the_cell's_lowest_and_highest_optical_vibration_per_cm": {"PBEsol": [63, 839]}, "gap_eV": {"r²SCAN+rVV10": 2.63, "PBEsol": 2.26, "LDA": 2.27, "HSE06": 3.78, "dielectric-dependent hybrid": 3.6, "G₀W₀": 4.01}, "dielectric-dependent_hybrid's_share_of_exact_exchange": 0.152, "space_group": {"r²SCAN+rVV10": "C2/m", "PBEsol": "C2/m", "LDA": "C2/m"}, "a_b_c_A": {"r²SCAN+rVV10": [3.838, 3.662, 9.42], "PBEsol": [3.834, 3.657, 9.452], "LDA": [3.801, 3.63, 9.377]}, "angles_deg": {"r²SCAN+rVV10": [90.0, 86.3, 90.0], "PBEsol": [90.0, 86.2, 90.0], "LDA": [90.0, 86.0, 90.0]}, "volume_per_formula_unit_A3": {"r²SCAN+rVV10": 33.03, "PBEsol": 33.06, "LDA": 32.27}, "mean_polar_shift_of_Ti_along_a_b_c_A": {"r²SCAN+rVV10": [0.0, 0.0, 0.0], "PBEsol": [0.0, 0.0, 0.0], "LDA": [0.0, 0.0, 0.0]}, "as_a_film": {"normal_along_a_b_c": [0.93, 0.0, 0.36], "mean_stress_in_the_plane_GPa": {"r²SCAN+rVV10": -8.7, "PBEsol": -7.8, "LDA": -8.2}, "energy_over_the_stress-free_cell_meV_per_formula_unit": {"r²SCAN+rVV10": 56.4, "PBEsol": 52.3, "LDA": 53.7}}, "what_explains_them_in_r²SCAN+rVV10": {"by_element": {"Ti": {"mean_bond_A": 1.927, "shortest_bond_A": 1.881, "coordination": 5.9, "largest_shift_A": 0.1, "mean_PBEsol_born_charge_along_a_b_c_e": [6.14, 6.84, 5.58]}, "O": {"largest_shift_A": 0.12, "mean_PBEsol_born_charge_along_a_b_c_e": [-3.07, -3.42, -2.79]}}, "framework's_bonds": {"ideal": 48, "lost": 0, "new": 0}, "valence_edge": {"over_the_mean_potential_at_the_oxygen_cores_eV": 122.3, "elements'_shares": {"O": 0.97}}, "conduction_edge": {"over_the_mean_potential_at_the_oxygen_cores_eV": 124.93, "elements'_shares": {"Ti": 0.97}}}, "changes": {"from": "anatase TiO₂, as a (101) film at 0% biaxial strain", "1000 over the static permittivity normal to the film": {"r²SCAN+rVV10": -2.9, "PBEsol": -2.2, "LDA": -2.0, "methods_agree_on_the_sign": "yes"}, "1000 over the mean static permittivity": {"r²SCAN+rVV10": 3.4, "PBEsol": 3.8, "LDA": 4.3, "methods_agree_on_the_sign": "yes"}, "the permittivity between fields of ±1 MV/cm normal to the film": {"r²SCAN+rVV10": 9.8, "PBEsol": 8.4, "LDA": 5.4, "methods_agree_on_the_sign": "yes"}, "the gap, in eV": {"r²SCAN+rVV10": 0.08, "PBEsol": 0.12, "LDA": 0.16, "HSE06": 0.09, "dielectric-dependent hybrid": 0.1, "methods_agree_on_the_sign": "yes"}}, "r²SCAN+rVV10_structure": {"cell_A": [[3.834, 3.662, 0.176], [3.834, -3.662, 0.176], [-0.173, 0.0, -9.418]], "fractional_positions": {"Ti": "0.9887 0.4887 0.5042; 0.4887 0.9887 0.5042; 0.2613 0.2613 0.2458; 0.9887 0.9887 0.0042; 0.2613 0.7613 0.7458; 0.7613 0.2613 0.7458; 0.7613 0.7613 0.2458; 0.4887 0.4887 0.0042", "O": "0.0151 0.5151 0.2919; 0.0060 0.5060 0.7087; 0.0151 0.0151 0.7919; 0.5151 0.0151 0.2919; 0.2440 0.2440 0.0413; 0.2349 0.2349 0.4581; 0.5060 0.0060 0.7087; 0.0060 0.0060 0.2087; 0.2440 0.7440 0.5413; 0.2349 0.7349 0.9581; 0.5151 0.5151 0.7919; 0.7440 0.2440 0.5413; 0.7440 0.7440 0.0413; 0.7349 0.7349 0.4581; 0.7349 0.2349 0.9581; 0.5060 0.5060 0.2087"}}, "run_times": ["a search with the learned potential PET-MAD, 2 runs (24 atoms): 60 to 75 s each on 16 vCPUs (AMD EPYC).", "PBEsol relaxation in VASP, 4 runs (24 atoms): 84 to 194 s each on 16 vCPUs (AMD EPYC, Intel Xeon).", "PBEsol forces on displaced atoms in VASP, 2 runs (24 atoms): 558 to 953 s each on 16 vCPUs (AMD EPYC).", "r²SCAN+rVV10 relaxation in VASP, 2 runs (24 atoms): 596 to 640 s each on 16 vCPUs (AMD EPYC, Intel Xeon).", "PBEsol permittivity and Born charges by perturbation theory in VASP, 3 runs (24 atoms): 498 to 895 s each on 16 vCPUs (AMD EPYC, Intel Xeon).", "r²SCAN+rVV10 forces on displaced atoms in VASP, 3 runs (24 atoms): 644 to 1,057 s each on 16 vCPUs (AMD EPYC, Intel Xeon).", "r²SCAN+rVV10 relaxation under constant forces in VASP (24 atoms): 736 s on 16 vCPUs (AMD EPYC).", "r²SCAN+rVV10 levels on a fine mesh in VASP (24 atoms): 474 s on 16 vCPUs (AMD EPYC).", "PBEsol relaxation under constant forces in VASP (24 atoms): 132 s on 16 vCPUs (Intel Xeon).", "PBEsol levels on a fine mesh in VASP, 3 runs (24 atoms): 258 to 310 s each on 16 vCPUs (AMD EPYC, Intel Xeon).", "LDA relaxation in VASP, 2 runs (24 atoms): 190 to 201 s each on 16 vCPUs (AMD EPYC, Intel Xeon).", "LDA forces on displaced atoms in VASP, 2 runs (24 atoms): 302 to 396 s each on 16 vCPUs (AMD EPYC).", "LDA permittivity and Born charges by perturbation theory in VASP (24 atoms): 518 s on 16 vCPUs (AMD EPYC).", "LDA relaxation under constant forces in VASP (24 atoms): 131 s on 16 vCPUs (AMD EPYC).", "LDA levels on a fine mesh in VASP (24 atoms): 205 s on 16 vCPUs (AMD EPYC).", "HSE06 single point in VASP, 2 runs (24 atoms): 485 to 602 s each on 32 vCPUs (AMD EPYC).", "dielectric-dependent hybrid single point in VASP (24 atoms): 683 s on 32 vCPUs (Intel Xeon).", "PBEsol levels corrected by G₀W₀ in VASP (6 atoms): 1,060 s on 32 vCPUs (Intel Xeon)."]}